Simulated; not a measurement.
{"formula": "ErRe2", "space_group": "P6_3/mmc", "property": "relaxed structure and formation energy", "method": {"name": "r²SCAN", "program": "our DFT code", "known_error": "On compounds of trivalent lanthanides with 4f in the core in our tests, it missed measured volumes by 1.5% and five formation enthalpies by 0.1 eV per atom on average. Its competing phases and elements may have used one too. Put on one zero, their energies agreed within 0.13 meV per atom in nine of ten, but about one magnetic run in fifty ended in another state."}, "notes": ["A learned potential took the relaxation's first steps, and DFT finished it. No distortion of lower symmetry was looked for, except any that an order of spins or orbitals brings, so the crystal may be unstable against one.", "The values with spin–orbit coupling rest on a further run, with no atom moved. All the others leave it out. In our tests on six compounds, our DFT code and VASP differed by 0.01 eV per atom on average in the coupling's effect on the formation energy. The coupling's change in the states at the Fermi level is from a coarse mesh of k-points, which in our tests left it up to 0.06 per eV per atom off.", "The hull is built from a list of measured and predicted phases of these elements, in the same method. Most of those were relaxed by a learned potential and then loosely by DFT, which in a few left the potential's cell as it was.", "The states at the Fermi level are averaged over about 0.1 eV.", "A label such as Re1 counts that element's sites, in the structure's order.", "The formation energy is relative to hcp Er (taken without spin, though weak 5d moments would lower it by about 20 meV per atom) and hcp Re.", "Our list of phases has no other structure of this formula, so none was compared.", "Er is calculated as trivalent, with its 4f electrons held in the core, so their moment and levels are left out. Its PAW file is pslibrary's, regenerated with an added f projector that was set by agreement with VASP.", "Holding 4f in the core leaves false steps in formation energy from one lanthanide to the next. The energy above the hull mostly cancels these steps. A frozen 4f shell overstates the lanthanides' contraction. In our r²SCAN tests against measured cells, insulators' volumes were typically 2% too large with Pr or Nd and 1 to 2% too small with Dy to Tm, against 0.5% too large with Y, La or Lu.", "Its values with spin–orbit coupling are our DFT code's without it, plus the changes that VASP finds in r²SCAN, since our DFT code can't add it with our PAW files that hold 4f electrons in the core."], "structure": {"cell": {"a": 5.371, "c": 8.753}, "sites": [["Er", "4f", "1/3", "2/3", 0.0617], ["Re", "2a", 0, 0, 0], ["Re", "6h", 0.829, 0.658, 0.25]], "relaxed_in": "r²SCAN", "before_relaxation": {"source": "a calculated one from the Materials Project", "space_group": "P6_3/mmc", "cell": {"a": 5.383, "c": 8.761}, "sites": [["Er", "4f", "1/3", "2/3", 0.0624], ["Re", "2a", 0, 0, 0], ["Re", "6h", 0.8288, 0.6576, 0.25]]}}, "values": {"formation_energy_eV_per_atom": -0.315, "energy_above_hull_meV_per_atom": 0, "band_gap_eV": 0.0, "states_at_fermi_level_per_eV_per_atom": 0.7, "unenhanced_sommerfeld_coefficient_mJ_per_K2_per_mol_of_atoms": 1.64, "density_g_per_cm3": 16.39, "volume_Å3_per_atom": 18.22, "magnetic_order_without_4f_moments": "none", "formation_energy_with_spin_orbit_eV_per_atom": -0.328, "band_gap_with_spin_orbit_eV": 0.0, "states_at_fermi_level_with_spin_orbit_per_eV_per_atom": 0.7, "dimensions_of_bonding": 3, "is_polar": false, "nearest_neighbours_Å": {"Re–Re": 2.62, "Er–Re": 3.12}, "neighbours": {"Er": "12 Re (3 at 3.12 and 9 at 3.15 Å) and 4 Er (3 at 3.28 and 1 at 3.30 Å)", "Re1": "6 Re at 2.71 Å and 6 Er at 3.15 Å [icosahedron]", "Re2": "6 Re (2 at 2.62, 2 at 2.71 and 2 at 2.76 Å) and 6 Er (2 at 3.12 and 4 at 3.15 Å) [icosahedron]"}, "lowest_mixture_of_other_formulas": [{"formula": "Er6Re23", "space_group": "Fm-3m", "share_of_atoms": 0.841, "formation_energy_eV_per_atom": -0.101, "structure_is_by_analogy": true}, {"formula": "Er", "space_group": "R-3m", "share_of_atoms": 0.159, "formation_energy_eV_per_atom": -0.02, "lies_below_the_elements_reference": true, "has_5d_moments_that_the_reference_lacks": true, "structure_is_from": "the Materials Project"}], "energy_above_that_mixture_meV_per_atom": -227}, "notes_on_the_results": {"notes": ["The relaxed crystal is itself among the listed phases, one from the Materials Project, and the Materials Project or the COD lists a sample in its space group.", "No lower state came from starting with parallel spins."]}, "run_times": {"relaxation_and_ground_state": ["The learned potential PET-OMat, first guess at the structure, which DFT may not use (12 atoms): 7 s on 4 vCPUs (AMD EPYC).", "Our DFT code, r²SCAN single point, 5 runs (12 atoms): from 8 s (196 k-points, light settings) to 18 s (486 k-points) on 4 vCPUs (AMD EPYC), summing to 71 s.", "Our DFT code, r²SCAN relaxation, 2 runs (12 atoms): 10 s (245 k-points, 4 steps) and 13 s (486 k-points, 5 steps) on 16 vCPUs (AMD EPYC).", "Our DFT code, r²SCAN single point with band energies (12 atoms, 320 k-points, bands at 95 k-points): 10 s on 16 vCPUs (AMD EPYC)."]}}